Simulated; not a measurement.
{"formula": "MgIrBr6", "space_group": "C2/m", "property": "orbital make-up of the electronic states", "method": {"name": "r²SCAN+rVV10, with Löwdin's projections of the states", "program": "our DFT code", "known_error": "In our tests on 61 crystals, our DFT code and VASP agreed within 0.05 eV on a centre and 1 point on a share nine times in ten, but another choice of orbitals often changes a share by 10 to 60% of itself, and typically moves a centre by 0.1 eV, or by 0.3 for an early metal's d and 0.7 for a metal's p."}, "notes": ["Our DFT code projects the states on free atoms' orbitals, made orthogonal by Löwdin's method, and our own script averages over energy, so counts and shares are approximate.", "A shell's centre is the mean energy of the middle 80% of its filled states, over all its element's atoms, and its marks are the means around their 10% and 90% points. Its count includes its share of the bonds, so a formally empty shell has one too.", "Energies are from the valence-band top, and states are counted down to −12 eV, or −17 for Br 4p. A shell may have gaps between its marks, so its centre is a mean and needn't be a level. Weight in a distant band can pull a mark far out, and the centre too.", "The shares of the highest filled and the lowest empty state are means over any states that are degenerate with them. Those within 0.3 eV can differ, since a flatter band nearby can outweigh that state.", "The rest of the states lies in shells that aren't named, such as most elements' outer s, or in no orbital, as between the atoms. Most metals' empty p shells aren't projected on, so their neighbours' counts and shares take in part of that weight.", "These states are calculated without spin–orbit coupling, which would split Br 4p and Ir 5d, and could mix or swap the make-up of the band edges.", "The remaining notes are on the crystal's structure and ground state.", "The ground state's two gaps alone don't show whether spin–orbit coupling has inverted the bands.", "Without a U, the gap in r²SCAN+rVV10 of a compound with moments on an open d shell can be several times too narrow.", "The magnetic orders were compared without spin–orbit coupling, which is strong on Ir, and can change which is lowest.", "r²SCAN+rVV10 can choose the wrong magnetic order, or give one to a crystal that really has none."], "caution": "The crystal's structure or ground state is in some doubt; see the notes after the results.", "values": {"filled_shells": {"Ir 5d": {"electrons_per_atom": 7.4, "centre_eV": -2.9, "lower_mark_eV": -4.6, "upper_mark_eV": -0.3}, "Br 4p": {"electrons_per_atom": 5.3, "centre_eV": -2.27, "lower_mark_eV": -4.6, "upper_mark_eV": -0.6}}, "shares_within_0.3_eV_of_the_valence_band_top_percent": {"Br 4p": 55, "Ir 5d": 44, "the rest": 1}, "shares_within_0.3_eV_of_the_conduction_band_bottom_percent": {"Ir 5d": 51, "Br 4p": 48, "the rest": 1}, "shares_of_the_highest_filled_state_percent": {"Br 4p": 61, "Ir 5d": 38, "the rest": 1}, "shares_of_the_lowest_empty_state_percent": {"Ir 5d": 51, "Br 4p": 48, "the rest": 1}}, "structure": {"cell": {"a": 6.459, "b": 11.008, "c": 6.378, "beta": 90.02}, "sites": [["Mg", "2a", 0, 0, 0], ["Ir", "2c", 0, 0, 0.5], ["Br", "4i", 0.3107, 0, 0.2756], ["Br", "8j", 0.1565, 0.1575, 0.7331]], "relaxed_in": "r²SCAN+rVV10", "starting_structure": "a calculated one from the Alexandria database"}, "ground_state": {"method": "r²SCAN+rVV10", "program": "our DFT code", "energy_above_hull_meV_per_atom": 70, "magnetic_order": "antiferromagnetic", "kind_of_order_is_decided_in_this_method": false}, "notes_on_the_results": {"notes": ["The remaining notes are on the crystal's structure and ground state.", "The crystal's relaxation moved far from the starting structure.", "The magnetic order is undecided, since the lowest states are too close to rank with confidence."]}, "run_times": {"this_property": ["Our DFT code, r²SCAN+rVV10 single point with density of states (16 atoms, 147 k-points, 500-point k-mesh for the density of states, spin-polarised): 2.1 min on 16 vCPUs (Intel Xeon)."]}}